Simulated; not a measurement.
{"fragment": "F", "formula": "F", "covered_by": "N*, 4 in the cell, or 3.9 a nm²", "face": "Ir(111)", "about": "Part of a network of reactions for the thermal atomic layer deposition of Ir on itself. The slab was cut from the crystal at rev-vdW-DF2's lattice (a = 3.859 Å), and is 11.1 Å thick, with its lowest 67% of atoms held. In rev-vdW-DF2's tests of this slab with Cl, CO and an adatom, a finer k-mesh than the energies' moved an energy of adsorption by up to 0.02 eV (1.0%), a wider cell (where the site was the same) by 0.05 eV (2.3%), and more held layers by 0.06 eV (2.9%), where the percentages are of those energies' mean size.", "method": "Plane-wave PAW DFT in our DFT code. rev-vdW-DF2 made the structures and vibrations, from starts that learned potentials proposed, and r²SCAN+rVV10, optB88-vdW and RPBE are single points on those structures. optB88-vdW is close kin to rev-vdW-DF2, so their agreement shows little. RPBE has no dispersion, so it binds large fragments too weakly, to the slab and to each other. A star marks what is adsorbed. Energies are electronic, with no zero-point energy unless they say so. PET-MAD ran with D3 dispersion. The slab is Ir96, with its lowest 64 atoms held, in a cell of 1.03 nm² by 27.5 Å, with a dipole correction. Its k-mesh is 2×2 shifted for structures and 3×3 shifted for energies, which are extrapolated from a Gaussian smearing of 0.2 eV. Each energy had a search for lower electronic states. rev-vdW-DF2's also tested for a magnet, and the other methods have spin only where it found one. In a bond or a structure the slab's atoms are marked (s) and the layer's (l), and z is from the slab's highest atom under the layer alone. Atoms count as bonded within 1.22 times the sum of their covalent radii plus 0.1 Å, and hollows of different stacking aren't told apart. Wavenumbers are with the slab held still, so by the reduced mass the stretch of a bond to one of its atoms is too low, by up to about half where that atom is much the lighter. The layer is held still too, so the stretch of a heavy atom's bond to one of its light atoms can be several times too low. The layer's copies are spectators, and whatever the equation names is added to them. Every structure has that same count, which stay whole on the slab but are arranged anew, and its energy is taken against the layer alone, as its own search arranged it, which needn't be the lowest way. What is added can squeeze the spectators into the rest of a small cell, which can cost more than on a wide face at this coverage. Only a metal atom that is added, bare or in a complex, may bond to spectators, and not if one of its ligands is their like. Any other bond to one counts as another species, and so as another step. Whether such a layer would form, or last at a process's temperature, isn't tested here.", "the_layer_alone_in_rev-vdW-DF2": {"copies_by_their_bonds": {"N to 3 Ir": 4}}, "known_errors": ["Against 9 binding energies of H, O and small molecules on Ru, Rh and Ir, derived from measurements, the mean absolute error was 0.33 eV (29% of the mean size) in rev-vdW-DF2, 0.49 (43%) in r²SCAN+rVV10, 0.33 (29%) in optB88-vdW and 0.29 (25%) in RPBE. In rev-vdW-DF2, all of them were too strong. RPBE's error is mostly that of NH₃ and two alkanes, which it binds too weakly or not at all. In rev-vdW-DF2, 7 differences between them of over 0.2 eV (0.61 on average) were 25% off, and 100% had the right sign. So rev-vdW-DF2 missed our pass mark (0.2 eV and 25%, with differences under 50% off and 85% right in sign). Trends between faces are barely tested. No measured case had a halogen, a precursor or a large ligand, or was on Mo or a compound.", "That check is of clean faces. Among spectators only two values were checked, water's binding among O on Ru and CO's barrier to burning among O on Rh (with 0.44 of a layer, against the measured 0.5), and the mean absolute error was 0.18 eV (20% of the mean size) in rev-vdW-DF2, 0.33 (37%) in r²SCAN+rVV10, 0.18 (21%) in optB88-vdW and 0.27 (30%) in RPBE. These are too few for a pass.", "A lower arrangement may exist. A fragment that is no step's reactant has seldom had such a start.", "Of 161 random states and tops on covered faces, a search twice as long from another seed found one lower by over 0.1 eV for 29 (18%), by 1.12 eV at most, and only a higher one for 25. It found one for 1 of the 2 that had none.", "In 14 random cases with no spin in the narrower cells, VASP's r²SCAN+rVV10 gave the saddles' heights over their two ends within 0.008 eV of this program's on average (1.0% of their mean size), and 0.04 eV at worst."], "search": "The learned potential PET-MAD relaxed 72 starts, and then 32 changes to the lowest. Some were set aside, as it bonded to a spectator (2 starts). Another learned potential relaxed the lowest again. DFT relaxed 2 of the proposed structures.", "reaction": "F(g) → F*", "its_energy_eV": {"covered": {"rev-vdW-DF2": -3.64, "r²SCAN+rVV10": -3.51, "optB88-vdW": -3.61, "RPBE": -3.11, "range": "0.53 eV, 15% of their mean size (0.13 eV without RPBE)", "signs": "agree"}, "clean": {"rev-vdW-DF2": -3.64, "r²SCAN+rVV10": -3.52, "optB88-vdW": -3.62, "RPBE": -3.18}}, "rise_from_the_clean_face_eV": {"rev-vdW-DF2": 0.0, "r²SCAN+rVV10": 0.0, "optB88-vdW": 0.0, "RPBE": 0.07, "range": "0.07 eV, of values near zero (0.00 eV without RPBE)", "signs": "too near zero to tell"}, "in_rev-vdW-DF2": {"bonded": "F to 1 Ir", "bonded_on_the_clean_face": "F to 1 Ir", "bonds_to_the_slab_Å": {"F1–Ir(s)": [1.95]}, "bader_charge_e": -0.55, "work_function_eV": {"the_layer_alone": 5.93, "with_it": 6.29}, "wavenumbers_cm-1": "138 139 510", "to_the_nearest_spectators_Å": ["F1–N(l) 3.25", "F1–N(l) 3.25", "F1–N(l) 3.25"], "structure_Å": "F1 0.00 0.00 1.91; Ir(s) 0.00 0.00 -0.04; N(l) -2.72 -1.57 1.08; N(l) 2.72 -1.57 1.08; N(l) 0.00 3.14 1.08"}, "run_times": ["a search for a fragment's layers with the learned potential PET-MAD (116 atoms): 1,474 s on 16 vCPUs (AMD EPYC).", "anneals by molecular dynamics, and relaxations with a learned potential, and not DFT (100 atoms): 90 s on one shared H100.", "relaxations with a learned potential, and not DFT, 2 runs (100 to 101 atoms): 1 s each on one shared H100.", "rev-vdW-DF2 relaxation of a slab in our DFT code, 6 runs (100 to 101 atoms): 60 to 94 s each on 16 vCPUs (AMD EPYC).", "rev-vdW-DF2 single point on a slab in our DFT code, with a search for lower electronic states, 3 runs (100 to 101 atoms): 98 to 494 s each on 16 vCPUs (AMD EPYC, Intel Xeon).", "a search for a fragment's poses with the learned potential PET-MAD (97 atoms): 52 s on 16 vCPUs (AMD EPYC).", "a search for a fragment's poses among spectators with the learned potential PET-MAD (101 atoms): 199 s on 16 vCPUs (AMD EPYC).", "r²SCAN+rVV10 single point on a slab in our DFT code, with a search for lower electronic states, 2 runs (100 to 101 atoms): 194 to 289 s each on 16 vCPUs (AMD EPYC).", "optB88-vdW single point on a slab in our DFT code, with a search for lower electronic states, 2 runs (100 to 101 atoms): 56 to 94 s each on 16 vCPUs (AMD EPYC).", "RPBE single point on a slab in our DFT code, with a search for lower electronic states, 2 runs (100 to 101 atoms): 61 to 65 s each on 16 vCPUs (AMD EPYC).", "rev-vdW-DF2 force constants of an adsorbate by finite differences in our DFT code (101 atoms): 585 s on 16 vCPUs (Intel Xeon)."]}